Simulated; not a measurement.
{"formula": "Mg2Pd9Zn", "space_group": "P4/mmm", "property": "relaxed structure and formation energy", "method": {"name": "r²SCAN", "program": "dft", "known_error": "On alloys and other crystals with few anions or none in our tests, it missed measured formation enthalpies by 0.05 eV per atom and volumes by 1.5% on average. Its competing phases and elements may have used any of our builds. Put on one zero, their energies agreed within 0.13 meV per atom in nine of ten, but about one magnetic run in fifty ended in another state."}, "notes": ["A learned potential took the relaxation's first steps, and DFT finished it. No distortion of lower symmetry was looked for, except any that an order of spins or orbitals brings, so the crystal may be unstable against one.", "The hull is built from a list of measured and predicted phases of these elements, in the same method. Most of those were relaxed by a learned potential and then loosely by DFT, which in a few left the potential's cell as it was.", "In our tests the cohesive energies of 22 transition metals missed by 0.4 eV per atom on average, and a compound carries its elements' errors in proportion.", "The states at the Fermi level are averaged over about 0.1 eV.", "A label such as Pd1 counts that element's sites, in the structure's order.", "The formation energy is relative to hcp Mg, fcc Pd (ferromagnetic in r²SCAN, unlike the real metal; the moments lower that metal by about 10 meV per Pd atom) and hcp Zn.", "Our list of phases has no other structure of this formula, so none was compared."], "structure": {"cell": {"a": 3.91, "c": 11.747}, "sites": [["Mg", "2g", 0, 0, 0.3306], ["Pd", "1c", 0.5, 0.5, 0], ["Pd", "2e", 0, 0.5, 0.5], ["Pd", "2h", 0.5, 0.5, 0.3318], ["Pd", "4i", 0, 0.5, 0.1621], ["Zn", "1a", 0, 0, 0]], "relaxed_in": "r²SCAN", "before_relaxation": {"source": "a calculated one from the Alexandria database", "space_group": "P4/mmm", "cell": {"a": 3.944, "c": 11.887}, "sites": [["Mg", "2g", 0, 0, 0.3311], ["Pd", "1c", 0.5, 0.5, 0], ["Pd", "2e", 0, 0.5, 0.5], ["Pd", "2h", 0.5, 0.5, 0.3322], ["Pd", "4i", 0, 0.5, 0.1629], ["Zn", "1a", 0, 0, 0]]}}, "values": {"formation_energy_eV_per_atom": -0.412, "energy_above_hull_meV_per_atom": 27, "cohesive_energy_eV_per_atom": 3.9, "band_gap_eV": 0.0, "states_at_fermi_level_per_eV_per_atom": 0.94, "unenhanced_sommerfeld_coefficient_mJ_per_K2_per_mol_of_atoms": 2.22, "density_g_per_cm3": 9.91, "volume_Å3_per_atom": 14.96, "magnetic_order": "none", "dimensions_of_bonding": 3, "is_polar": false, "nearest_neighbours_Å": {"Pd–Pd": 2.73, "Pd–Zn": 2.73, "Mg–Pd": 2.76}, "neighbours": {"Mg": "12 Pd (4 at 2.76, 4 at 2.78 and 4 at 2.79 Å) [cuboctahedron]", "Pd1": "8 Pd at 2.73 Å and 4 Zn at 2.76 Å [cuboctahedron]", "Pd2": "8 Pd (4 at 2.76 and 4 at 2.78 Å) and 4 Mg at 2.79 Å [cuboctahedron]", "Pd3": "4 Mg at 2.76 Å and 8 Pd (4 at 2.78 and 4 at 2.79 Å) [cuboctahedron]", "Pd4": "8 Pd (2 at 2.73, 4 at 2.76 and 2 at 2.79 Å), 2 Zn at 2.73 Å and 2 Mg at 2.78 Å [cuboctahedron]", "Zn": "12 Pd (8 at 2.73 and 4 at 2.76 Å) [cuboctahedron]"}, "shortest_distances_of_other_pairs_Å": {"Mg–Zn": 3.88, "Mg–Mg": 3.91, "Zn–Zn": 3.91}, "lowest_mixture_of_other_formulas": [{"formula": "MgPd3", "space_group": "I4/mmm", "share_of_atoms": 0.5, "formation_energy_eV_per_atom": -0.471, "structure_is_from": "the Materials Project"}, {"formula": "MgPd5", "space_group": "Cmmm", "share_of_atoms": 0.25, "formation_energy_eV_per_atom": -0.334, "structure_is_from": "Alexandria"}, {"formula": "Pd2Zn", "space_group": "Pnma", "share_of_atoms": 0.25, "formation_energy_eV_per_atom": -0.48, "structure_is_from": "the Materials Project"}], "energy_above_that_mixture_meV_per_atom": 27}, "notes_on_the_results": {"notes": ["No lower state came from starting with parallel or opposed spins."]}, "run_times": {"relaxation_and_ground_state": ["The learned potential PET-MAD, first guess at the structure, which DFT may not use (12 atoms): 16 s on 4 vCPUs (AMD EPYC).", "r²SCAN single point, 12 runs (12 atoms): from 8 s (243 k-points, light settings) to 19 s (243 k-points, spin-polarised, light settings) on 4 vCPUs (AMD EPYC), summing to 3.0 min.", "r²SCAN single point, 2 runs (12 atoms, 243 k-points, spin-polarised, light settings): 11 to 13 s each on 16 vCPUs (AMD EPYC).", "r²SCAN relaxation, 2 runs (12 atoms, 6 steps): 10 s (196 k-points) and 15 s (486 k-points) on 16 vCPUs (AMD EPYC).", "r²SCAN single point with band energies (12 atoms, 256 k-points, bands at 126 k-points): 11 s on 16 vCPUs (AMD EPYC).", "Together these used 29 vCPU-minutes."]}}